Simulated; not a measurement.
{"formula": "Y5Ni2Ge", "space_group": "I4/mcm", "property": "plasma frequency and Fermi velocity", "method": {"name": "r²SCAN", "program": "The DFT code and BoltzTraP2 26.3.1", "known_error": "In our tests on 28 metals, its plasma frequencies missed the measured ones by 13% in the median and were mostly too high, most of all in the magnets Fe and FeSn, at 1.7 and 2.6 times the measured."}, "notes": ["BoltzTraP2 interpolated the bands from 957 irreducible k-points. The sums over the Fermi surface are at 300 K, without spin–orbit coupling. The plasma frequency is Drude's, unscreened. All electrons are taken to have one mean free path λ, which isn't calculated. Correlations that make electrons heavier are left out."], "structure": {"cell": {"a": 7.566, "c": 12.999}, "sites": [["Y", "4c", 0, 0, 0], ["Y", "16l", 0.1616, 0.6616, 0.1409], ["Ni", "8h", 0.3743, 0.8743, 0], ["Ge", "4a", 0, 0, 0.25]], "relaxed_in": "r²SCAN", "starting_structure": "a calculated one from the Alexandria database"}, "values": {"plasma_frequency_eV": 2.03, "rms_fermi_velocity_1e5_m_per_s": 2.04, "resistivity_times_mean_free_path_1e-16_ohm_m2": 26.6, "lowest_plasma_frequency_eV": 1.98, "highest_plasma_frequency_eV": 2.13, "resistivity_times_mean_free_path_along_best_axis_1e-16_ohm_m2": 26.2, "resistivity_times_mean_free_path_along_worst_axis_1e-16_ohm_m2": 26.8}, "ground_state": {"method": "r²SCAN", "program": "dft", "energy_above_hull_meV_per_atom": 40, "magnetic_order": "none"}, "notes_on_the_results": {"notes": ["The plasma frequency is 1.98 eV in the ab plane and 2.13 along c, with a root mean square of 2.03. On their own k-mesh, these sums have 0.88 states per eV and atom at the Fermi level.", "The resistivity times λ is 26.8 × 10⁻¹⁶ Ω m² in the ab plane and 26.2 along c, with a harmonic mean of 26.6."]}, "run_times": {"this_property": ["r²SCAN single point with band energies, 9 runs (16 atoms, 147 k-points): from 10 s (bands at 27 k-points) to 69 s (bands at 957 k-points) on 16 vCPUs, summing to 6.1 min.", "BoltzTraP2, band interpolation and Boltzmann transport, 5 runs (16 atoms, 10 bands): from 4 s (27 irreducible k-points) to 9 s (957 irreducible k-points) on 4 vCPUs (Intel Xeon), summing to 25 s.", "Together these used 99 vCPU-minutes."]}}